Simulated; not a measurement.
{"formula": "MnNi4Ir", "space_group": "Cmmm", "property": "relaxed structure and formation energy", "method": {"name": "r²SCAN", "program": "dft", "known_error": "On magnetic metals in our tests, it missed measured formation enthalpies by 0.08 eV per atom and volumes by 2% on average. Its competing phases and elements may have used any of our builds. Put on one zero, their energies agreed within 0.13 meV per atom in nine of ten, but about one magnetic run in fifty ended in another state."}, "notes": ["A learned potential took the relaxation's first steps, and DFT finished it. No distortion of lower symmetry was looked for, except any that an order of spins or orbitals brings, so the crystal may be unstable against one.", "The values with spin–orbit coupling rest on a further run, with no atom moved and the spins started along c. All the others leave it out.", "The hull is built from a list of measured and predicted phases of these elements, in the same method. Most of those were relaxed by a learned potential and then loosely by DFT, which in a few left the potential's cell as it was.", "In our tests the cohesive energies of 22 transition metals missed by 0.4 eV per atom on average, and a compound carries its elements' errors in proportion.", "The states at the Fermi level are averaged over about 0.1 eV.", "A label such as Ni1 counts that element's sites, in the structure's order.", "The formation energy is relative to antiferromagnetic δ-Mn (lower in r²SCAN than its usual form), ferromagnetic fcc Ni and fcc Ir.", "Our list of phases has no other structure of this formula, so none was compared.", "r²SCAN can give a metal moments that are too large, or that the real one lacks, and can choose the wrong order."], "structure": {"cell": {"a": 3.604, "b": 10.715, "c": 3.623}, "sites": [["Mn", "2a", 0, 0, 0], ["Ni", "4i", 0, 0.3282, 0], ["Ni", "4j", 0, 0.1727, 0.5], ["Ir", "2c", 0.5, 0, 0.5]], "relaxed_in": "r²SCAN", "before_relaxation": {"source": "a calculated one from the Alexandria database", "space_group": "Cmmm", "cell": {"a": 3.632, "b": 10.784, "c": 3.62}, "sites": [["Mn", "2a", 0, 0, 0], ["Ni", "4i", 0, 0.3307, 0], ["Ni", "4j", 0, 0.17, 0.5], ["Ir", "2c", 0.5, 0, 0.5]]}}, "values": {"formation_energy_eV_per_atom": -0.107, "energy_above_hull_meV_per_atom": 50, "cohesive_energy_eV_per_atom": 4.93, "band_gap_eV": 0.0, "states_at_fermi_level_per_eV_per_atom": 0.78, "unenhanced_sommerfeld_coefficient_mJ_per_K2_per_mol_of_atoms": 1.85, "density_g_per_cm3": 11.44, "volume_Å3_per_atom": 11.66, "magnetic_order": "ferromagnetic", "kind_of_order_is_decided_in_this_method": true, "net_moment_μB_per_formula_unit": 6.65, "formation_energy_with_spin_orbit_eV_per_atom": -0.108, "band_gap_with_spin_orbit_eV": 0.0, "states_at_fermi_level_with_spin_orbit_per_eV_per_atom": 0.79, "dimensions_of_bonding": 3, "is_polar": false, "nearest_neighbours_Å": {"Ni–Ni": 2.45, "Mn–Ir": 2.55}, "neighbours": {"Mn": "4 Ir at 2.55 Å and 8 Ni (4 at 2.58 and 4 at 2.59 Å) [cuboctahedron]", "Ni1": "8 Ni (4 at 2.46 and 4 at 2.55 Å), 2 Mn at 2.58 Å and 2 Ir at 2.58 Å [cuboctahedron]", "Ni2": "8 Ni (2 at 2.45, 2 at 2.46 and 4 at 2.55 Å), 2 Ir at 2.58 Å and 2 Mn at 2.59 Å [cuboctahedron]", "Ir": "4 Mn at 2.55 Å and 8 Ni at 2.58 Å [cuboctahedron]"}, "shortest_distances_of_other_pairs_Å": {"Mn–Mn": 3.6, "Ir–Ir": 3.6}, "lowest_mixture_of_other_formulas": [{"formula": "Ni", "share_of_atoms": 0.667}, {"formula": "MnIr", "space_group": "P4/mmm", "share_of_atoms": 0.333, "formation_energy_eV_per_atom": -0.471, "structure_is_by_analogy": true}], "energy_above_that_mixture_meV_per_atom": 50}, "run_times": {"relaxation_and_ground_state": ["The learned potential PET-OMat, first guess at the structure, which DFT may not use (6 atoms): 11 s on 4 vCPUs (AMD EPYC).", "r²SCAN single point, 6 runs (6 atoms, spin-polarised): from 7 s (160 k-points) to 42 s (1,344 k-points) on 4 vCPUs (AMD EPYC), summing to 2.2 min.", "r²SCAN single point, 4 runs (spin-polarised): from 6 s (12 atoms, 324 k-points, light settings) to 19 s (12 atoms, 600 k-points) on 16 vCPUs (AMD EPYC), summing to 62 s.", "r²SCAN relaxation, 3 runs (spin-polarised): from 15 s (6 atoms, 576 k-points, 6 steps) to 20 s (12 atoms, 288 k-points, 5 steps) on 16 vCPUs (AMD EPYC), summing to 50 s.", "r²SCAN single point, 3 runs (12 atoms, spin-polarised, light settings): from 15 s (324 k-points) to 27 s (336 k-points) on 16 vCPUs (AMD EPYC), summing to 66 s.", "r²SCAN single point with band energies (6 atoms, 1,344 k-points, bands at 485 k-points, spin-polarised): 19 s on 16 vCPUs (AMD EPYC).", "r²SCAN single point with density of states (6 atoms, 288 k-points, 2,304-point k-mesh for the density of states, spin-polarised): 16 s on 16 vCPUs (AMD EPYC).", "r²SCAN+SOC single point with density of states (6 atoms, 288 k-points, 2,304-point k-mesh for the density of states): 26 s on 16 vCPUs (AMD EPYC).", "Together these used 73 vCPU-minutes."]}}